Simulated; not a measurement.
{"formula": "BaAl3Ge2", "space_group": "C2/m", "property": "Bader charges", "method": {"name": "r²SCAN, with Bader's analysis of the density", "program": "our DFT code", "known_error": "In our tests on over 100 crystals, our DFT code's and VASP's mean charges of an element differed by 0.01 e in the median, and by about 0.3 e at most, in perchlorates, where our DFT code's match a calculation with all the electrons."}, "notes": ["Sites are numbered by element in the order of the structure's list, and are given only where an element's atoms differ by 0.05 e or more.", "A Bader charge is not an oxidation state: in a salt it's usually smaller, and in an alloy it also counts how the atoms share the space.", "Our own script averages the atoms' charges, and gives any maximum of the density on a bond between two like atoms of a non-metal or metalloid to those atoms.", "Electrons between the atoms, as in an electride, count as an atom's unless the density has a maximum there."], "structure": {"cell": {"a": 16.103, "b": 4.265, "c": 9.611, "beta": 121.38}, "sites": [["Ba", "4i", 0.1431, 0, 0.0509], ["Al", "4i", 0.0882, 0, 0.3994], ["Al", "4i", 0.2822, 0, 0.5955], ["Al", "4i", 0.4314, 0, 0.3485], ["Ge", "4i", 0.1697, 0, 0.7147], ["Ge", "4i", 0.4645, 0, 0.788]], "relaxed_in": "r²SCAN", "starting_structure": "a calculated one from the Alexandria database"}, "values": {"mean_charges_e": {"Ba": 1.27, "Al": 1.0, "Ge": -2.14}, "charges_of_unlike_sites_e": {"Al1": 1.31, "Al2": 0.59, "Al3": 1.11}, "mean_basin_volumes_Å3": {"Ba": 28.4, "Al": 13.8, "Ge": 35.5}}, "ground_state": {"method": "r²SCAN", "program": "our DFT code", "energy_above_hull_meV_per_atom": 101, "magnetic_order": "none"}, "run_times": {"this_property": ["Our DFT code, r²SCAN single point with Bader charges (12 atoms, 324 k-points): 12 s on 16 vCPUs (AMD EPYC)."]}}